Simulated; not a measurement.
{"formula": "C11H12Br2N2Pd", "space_group": "P-1", "property": "spin–orbit splittings at the band edges", "method": {"name": "r²SCAN with spin–orbit coupling", "program": "dft", "known_error": "In our tests on 11 semiconductors with no atom heavier than tellurium, r²SCAN's split-off energies were typically 5% under the measured ones (in Carrier and Wei, arXiv:cond-mat/0403409), while its gaps are usually too narrow, and its spin splittings have had only one test against measurement (Sakano et al., arXiv:1205.3005)."}, "notes": ["The bands, and so the gap, were made self-consistent with spin–orbit coupling, with no atom moved.", "The crystal has an inversion, which with time reversal keeps every level twofold, so no band's spins are split.", "Coordinates of k are in the reciprocal axes of the conventional cell."], "caution": "The crystal's structure or ground state is in some doubt; see the notes after the results.", "values": {"r²SCAN_gap_without_the_coupling_eV": 1.41, "r²SCAN_gap_with_the_coupling_eV": 1.36, "valence_top_at": "zone-boundary point k = (0, 0.5, 0.5)", "conduction_bottom_at": "zone-boundary point k = (0, 0.5, 0)", "valence_spin_splitting_meV": 0, "valence_spin_splitting_coefficient_α_eV_Å": 0, "conduction_spin_splitting_meV": 0, "conduction_spin_splitting_coefficient_α_eV_Å": 0}, "structure": {"cell": {"a": 5.674, "b": 8.115, "c": 13.754, "alpha": 85.55, "beta": 86.29, "gamma": 80.16}, "sites": [["N", "2i", 0.0005, 0.1621, 0.4069], ["N", "2i", 0.0312, 0.9324, 0.3287], ["H", "2i", -0.0324, 0.4249, 0.2362], ["H", "2i", 0.0774, 0.6594, 0.4901], ["H", "2i", 0.0369, 0.1547, 0.1852], ["H", "2i", 0.1076, 0.3973, 0.407], ["H", "2i", 0.2276, 0.2448, 0.4986], ["H", "2i", 0.1997, 0.6126, 0.9541], ["H", "2i", 0.3302, 0.0315, 0.714], ["H", "2i", 0.3313, 0.9901, 0.3982], ["H", "2i", 0.2936, 0.8754, 0.9686], ["H", "2i", 0.3676, 0.7379, 0.6152], ["H", "2i", 0.3685, 0.0142, 0.1004], ["H", "2i", 0.3887, 0.401, 0.8589], ["Pd", "2i", 0.1763, 0.7135, 0.255], ["C", "2i", 0.0688, 0.2948, 0.4585], ["C", "2i", 0.1468, 0.023, 0.3793], ["C", "2i", 0.1412, 0.3878, 0.1985], ["C", "2i", 0.1996, 0.9828, 0.676], ["C", "2i", 0.1807, 0.2266, 0.167], ["C", "2i", 0.221, 0.8392, 0.6276], ["C", "2i", 0.2935, 0.5084, 0.1911], ["C", "2i", 0.3652, 0.6355, 0.915], ["C", "2i", 0.3773, 0.1432, 0.1137], ["C", "2i", 0.4238, 0.7933, 0.9255], ["C", "2i", 0.482, 0.5072, 0.86], ["Br", "2i", 0.0769, 0.1945, 0.8855], ["Br", "2i", 0.493, 0.6258, 0.3713]], "relaxed_in": "r²SCAN+rVV10", "starting_structure": "a measured one from the Crystallography Open Database"}, "ground_state": {"method": "r²SCAN+rVV10", "program": "dft", "energy_above_hull_meV_per_atom": 273, "magnetic_order": "none"}, "notes_on_the_results": {"notes": ["Without the coupling, neither edge is a threefold level that lies clear of the other bands, so no split-off energy is given.", "The remaining notes are on the crystal's structure and ground state.", "In our tests on crystals of molecules, so narrow a gap in r²SCAN+rVV10 was typically 25 to 40% narrower than HSE06's."]}, "run_times": {"this_property": ["r²SCAN single point, 2 runs (56 atoms): 13 s (16 k-points) and 28 s (72 k-points) on 16 vCPUs (Intel Xeon).", "r²SCAN single point with band energies, 2 runs (56 atoms, 16 k-points): 28 s (bands at 75 k-points) and 33 s (bands at 72 k-points) on 16 vCPUs (Intel Xeon).", "r²SCAN+SOC single point with band energies (56 atoms, 16 k-points, with a search for the band edges over many further k-points): 24 s on 16 vCPUs (Intel Xeon).", "Together these used 34 vCPU-minutes."]}}